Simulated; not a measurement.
{"formula": "LaPdBi", "space_group": "F-43m", "property": "the elastic constants, and the bulk, shear and Young's moduli", "method": {"name": "small strains, starting from the crystal as relaxed in vdW-DF3-opt2", "program": "VASP 6.6.1", "run_in": "vdW-DF3-opt2", "as_run": ["VASP strained the relaxed crystal, in vdW-DF3-opt2."], "in_general": "The cell is strained slightly along each independent direction, its atoms are relaxed, and the elastic constants are read from the stresses, in the ground state's own method and magnetic order. The moduli are Hill's means for a dense polycrystal at 0 K. They say how a perfect crystal gives at first, and nothing of when it yields or breaks. Our DFT code, VASP or ABINIT gives the forces and stresses, and our own scripts fit the constants to them. Outside our DFT code they also relax the atoms, and they correct VASP's stress for its cutoff."}, "notes": ["VASP strained the relaxed crystal, in vdW-DF3-opt2."], "values": {"bulk_modulus_in_GPa": 76, "shear_modulus_in_GPa": 34, "Young's_modulus_in_GPa": 88}, "structure": {"cell": {"a": 6.896}, "sites": [["La", "4a", 0, 0, 0], ["Pd", "4c", 0.25, 0.25, 0.25], ["Bi", "4b", 0.5, 0.5, 0.5]], "relaxed_in": "vdW-DF3-opt2", "starting_structure": "a calculated one from the Materials Project"}, "notes_on_the_results": {"notes": ["Elastic constants in GPa (atoms relaxed under strains of about 1%): C₁₁ = 133, C₁₂ = 47.6, C₄₄ = 28.8.", "A polycrystal, by Hill's mean: bulk modulus 75.9 GPa, shear modulus 33.6 GPa, Young's modulus 87.9 GPa, Poisson's ratio 0.31."]}, "run_times": {"this_calculation": ["The learned potential PET-OMat, finite-difference Hessian to precondition DFT's relaxation, 2 runs (3 atoms): 12 s each on 4 vCPUs (Intel Xeon).", "VASP, vdW-DF3-opt2 relaxation in a fixed cell for the elastic constants, 2 runs (3 atoms, 15×15×15 k-mesh, 2 steps): 4.6 to 5.2 min each on 16 vCPUs.", "Together these used 2.6 vCPU-hours."]}}